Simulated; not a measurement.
{"film": "Ir", "face": "Ir(211)", "precursor": "Ir(hfac)(CO)2", "co_reactants": ["N2H4"], "abbreviations": {"Hhfac": "hexafluoroacetylacetone (enol), C5H2O2F6", "hfac": "hexafluoroacetylacetonate, C5HO2F6"}, "about": "A calculated cycle of thermal atomic layer deposition (ALD), in growth on one face of the film itself, so it says nothing of nucleation on another material. Its values are calculated, and use a measurement only where they say so. The precursor and the process may never have been tried, and volatility wasn't calculated. * marks an adsorbed species, (g) a gas and (s) a solid. Formulas show which atoms are joined, and no multiple bonds.", "caveat": "In rev-vdW-DF2's tests of this slab with Cl, CO and an adatom, a finer k-mesh than the energies' moved an energy of adsorption by up to 0.008 eV (0.4%), a wider cell (where the site was the same) by 0.009 eV (0.5%), and more held layers by 0.02 eV (1.2%), where the percentages are of those energies' mean size.", "series": ["Thermal ALD on Ir(211) with N2H4, in which the metal's precursor changes", "Thermal ALD on Ir(211) from Ir(hfac)(CO)2, in which the co-reactant changes", "Thermal ALD from Ir(hfac)(CO)2 and N2H4, in which the film or its face changes"], "conditions": "Ir(hfac)(CO)2 at 10 Pa for 2 s, then N2H4 at 100 Pa for 10 s, each followed by 5 s in vacuum.", "method": {"slab": "The slab was cut from the crystal at rev-vdW-DF2's lattice (a = 3.859 Å), and is 8.5 Å thick, with its lowest 50% of atoms held. It has (111) terraces three atoms wide, between (100) steps.", "dft": "Plane-wave PAW DFT in our DFT code. Each adsorbed fragment and each step was calculated alone on a slab about 11 to 14 Å wide. Learned potentials proposed poses and paths, and rev-vdW-DF2 gave the structures and the adsorbates' harmonic vibrations. r²SCAN+rVV10, optB88-vdW and RPBE are single points on those. optB88-vdW is close kin to rev-vdW-DF2, so their agreement shows little. RPBE has no dispersion, and can leave a molecule unbound on those structures, which acts as a false barrier to its landing, so its kinetics means little for bulky precursors.", "network": "The steps were listed by rule: the loss of each ligand, the scissions of small fragments, chosen transfers of H and of ligands, and the ways to volatile products. A step outside that list may be faster. A metal complex or silane that any of our cycles doses is taken only in the pose in which it lands, even where a step makes it on the face. Some have a form that is lower by 0.2 to about 2 eV, so such a step can be far too slow. A larger ligand breaks down only by the one or two routes that a rough search with the learned potential PET-MAD found easiest, and takes H in one order. That choice matters: for one Ru precursor, adding other cycles' carbon fragments cut the growth 7 to 600 times, and the precursor's own deposition thousands of times.", "rates": "Harmonic transition-state theory, on the adsorbates' own modes less a saddle's lowest, with those under 50 cm⁻¹ raised to that, and ideal gases with their full entropy. There's no tunnelling, and equivalent paths count once. Diffusion and a molecule's landing in its adsorbed state are assumed to have no barrier. An atom joins or leaves a solid, with no barrier, as a bare adatom. On a flat face a lone one usually lies well above the solid, so the last ligand may leave more easily at a real step or island. A metal atom can also do so with one of the face's O, as at a kink, and in a further run with one halogen. Either can give etching, which may or may not be real. Where DFT's layers of a compound film's own elements, or of Al or Zn, gather into islands, atoms also pass straight between those and the solids, which can speed etching as well as growth, though a step's values are a lone adatom's. Other atoms first have to leave theirs.", "simulation": "Our own mean-field rate equations, with 15 sites a nm² and nothing fitted to measurements, ran from the clean face for up to 100 cycles. Residues can go on building up for thousands, so even a growth that isn't marked as still changing may later fall, or stop. By-products never return, one with a metal, Si or B but no C or H leaves no faster than its vapour pressure in that functional allows (where it isn't also a reactant, and the calculated solids and 100 Pa of O2 can make it up; RPBE's is often many powers of ten above the others', and can give false etching), and the face keeps its structure. In a cycle, residues stay on top and block the face, and a solid that their chemical potentials favour is only noted. The precursor was also run by itself, on the steps that all its cycles on this face share, and once more with its metal's carbides, nitrides, oxides and phosphides free to grow and one atomic layer of the film within reach. Any carbon of its own can also become graphite, with no barrier, in a third such run, and in no other. In those three its own O, and its N except on a nitride, are crowded as its other fragments are. No other solid has a surface of its own, so the model can miss the growth of an oxide that ends a real window. The cycles ended sooner only where they repeated exactly, or were very slow to integrate. Any others are marked as still changing if their deposit varied by over 5% plus 0.005 atoms a nm² in the last 30, unless they swing. A swing's mean can depend on the time steps. Bare foreign adatoms that are under 1e-20 a site name no solid, unless the face also holds islands of them, or bare carbon chains.", "crowding": "A fragment's binding weakens as in DFT's layers of it, or of one with the same two or more atoms other than H, and steeply beyond the densest, which a small cell can make too sharp for a large ligand. Any other, and NH3, is raised by the layer's spreading pressure times its van der Waals footprint, and if it's volatile by at most its binding. Any attraction in DFT's layers is left out, unless single atoms gather into islands. A gas with a calculated vapour pressure counts as volatile above 1e-4 Pa, a sharp switch that can itself start or stop the growth. Only this cycle's own layers lend their curves, so another cycle on this face may crowd the same fragment differently. A molecule that may lie on top of the layer takes almost no room, so one that evaporates slowly can pile up past a layer. A metal complex's saddle is raised as its reactants are, and any other by the mean of its two sides. There are no hydrogen bonds between unlike species, so NH3 and H2O are hindered too much. In 5678 of our rev-vdW-DF2 calculations of a fragment or a saddle in a layer of another, made after this rule was chosen, the mean rise was 0.52 eV, and 0.80 eV by this rule, whose mean error was 0.50 eV (77% of the rises' mean size). 40% of those layers were of O, CO, Cl or F, and 75% on pure metals. A full layer can jam, since a step's products need their whole size in it, which can give a false lack of growth. Growth can be very sensitive to those sizes: making one residue 7% smaller cut one cycle's a hundredfold, and giving fragments that differ only in H their own sizes, in place of one, moved some onsets by over 200 K, in several functionals alike. The model also assumes that H crowds only H, that bare metal atoms crowd only each other, that a co-reactant's own O, N, halogen, Si, B, Al or Zn species crowd only each other (but for O beside a halide or oxide precursor), and that all the rest crowd each other. In DFT's layers those groups do crowd each other. The assumption stands in for a real layer's defects and for reactions on top of it, so the groups' amounts can add up to more than a real face holds. One further run has a single group. Where a layer was calculated in two cells, and its lone fragment binds more strongly in the wider one than in the narrower, that gain is left out, as is any smaller repulsion."}, "checks_against_measurements": ["This model missed our pass mark against published processes (70% of each outcome right, and temperatures within 50 K, better than guessing their median and 75% in order). So did an earlier version, whose cases guided its changes. It ran at its own doses, on flat faces, and is fitted to no case, but wasn't built blind to any. Growth counted, self-limited or not, at any temperature that the paper tried, unless one foreign solid stayed favoured. The figures are rev-vdW-DF2's. Its new cases are too few for a pass. Of 6 processes that grew the metal, it grew it in 3, but all of those are just old cases with one more dose. In 6 that grew an oxide or a nitride, it grew no metal, but nothing else either. For 7 precursors, its temperatures of decomposition were a mean 219 K from the published ones (42% of the absolute temperature; +162 K with its sign), or 120 K (23%; +40 K) if their carbon can become graphite, against 85 K for guessing their median. Many of the published ones are only upper bounds, and one is disputed. On the old cases, which are no test of the changes, it grew the metal in 19 of the 24 that did (RPBE in 4, and rev-vdW-DF2 in 2 if every adsorbate crowds every other), and wrongly in 3 of the 11 that didn't. It was off by 78 K (16%; +58 K) in 18 lowest reported temperatures of growth, against 47 K for guessing, and by 267 K (50%; +255 K) in 8 of decomposition, or 126 K (24%; +37 K) with graphite, against 86 K. Temperatures outside 50 to 650 °C count as those ends, and without graphite 9 of the 15 precursors didn't decompose below 650 °C. Most of the processes that grew the metal burn the ligands of Ru, Rh or Ir, and none confirms the model's growth from a chloride, or of a silicide or an aluminide.", "Against the tabulated enthalpies of 26 whole reactions of 12 precursors (halides, carbonyls and RuO₄), for each molecule of precursor, the mean absolute error was 1.57 eV (47% of the mean size) in rev-vdW-DF2, 1.59 (47%) in r²SCAN+rVV10, 1.94 (57%) in optB88-vdW and 1.76 (52%) in RPBE. Every one was too far uphill in every method, so the methods' spread doesn't show this error. VASP repeated three of them in all but RPBE, and was a further 0.05 to 0.36 eV uphill (2% to 13% of the error). In rev-vdW-DF2, 93 differences between them of over 0.3 eV (5.1 on average) were 15% off, and 95% had the right sign. So rev-vdW-DF2 missed our pass mark (0.5 eV and 15%). For 3 that burn two precursors' ligands, the mean absolute error was 5.53 eV (8.9% of the mean size) in rev-vdW-DF2, 4.46 (7.1%) in r²SCAN+rVV10, 5.67 (9.1%) in optB88-vdW and 4.88 (7.8%) in RPBE. So rev-vdW-DF2 missed our pass mark (the same).", "Against 15 barriers of small molecules on Ru, Rh, Ir and NiAl, derived from measurements (three are those of functionals that match molecular beams, one of them RPBE), the mean absolute error was 0.41 eV (46% of the mean size) in rev-vdW-DF2, 0.50 (55%) in r²SCAN+rVV10, 0.35 (39%) in optB88-vdW and 0.16 (18%) in RPBE. On average rev-vdW-DF2 put the 7 from the gas 0.56 eV (77%) too low, the 5 splittings on the surface 0.29 eV (31%) too low and the 3 recombinations 0.28 eV (22%) too high. In rev-vdW-DF2, 29 differences between them of over 0.2 eV (0.87 on average) were 58% off, and 86% had the right sign. So rev-vdW-DF2 missed our pass mark (0.2 eV and 25%, with differences under 50% off and 85% right in sign). RPBE met it. Trends between faces are barely tested. No measured case had a halogen, a precursor or a large ligand, or was on Mo or a silicide.", "Against 9 binding energies of H, O and small molecules on Ru, Rh and Ir, derived from measurements, the mean absolute error was 0.33 eV (29% of the mean size) in rev-vdW-DF2, 0.49 (43%) in r²SCAN+rVV10, 0.33 (29%) in optB88-vdW and 0.29 (25%) in RPBE. In rev-vdW-DF2, all of them were too strong. RPBE's error is mostly that of NH₃ and two alkanes, which it binds too weakly or not at all. In rev-vdW-DF2, 7 differences between them of over 0.2 eV (0.61 on average) were 25% off, and 100% had the right sign. So rev-vdW-DF2 missed our pass mark (0.2 eV and 25%, with differences under 50% off and 85% right in sign). Trends between faces are barely tested. No measured case had a halogen, a precursor or a large ligand, or was on Mo or a compound."], "this_network": {"fragments": 71, "steps": {"with a saddle": 107, "with no saddle on their lowest proposed path": 3, "with an estimated top": 1, "dropped, since a fragment of theirs falls apart by itself": 1}, "layers": 18}, "how_steps_are_given": "Each functional's list is the reaction energy and the barrier (electronic, in eV), and log10 of the rate constant per second at 200, 300 and 400 °C. All are for the bare face, and count from reactants that lie apart, so crowding changes them. A rate is the constant times each reactant's coverage, and a landing's is for one site at its dose's pressure. The bonds and the prefactor are rev-vdW-DF2's, and the prefactor goes with the electronic barrier at 300 °C. The lists of fastest steps rank only scissions, chosen transfers and desorption, and not additions or most other reverse steps, which may be faster.", "cycle": {"simulation": "rev-vdW-DF2's at 375 °C", "outcome": "self-limited growth", "its last cycle's balance for each Ir atom, to two figures, without traces but with side reactions, which an endless supply of gas can make huge": "Ir(hfac)(CO)2(g) + 1.5e+06 N2H4(g) → Ir(s) + 0.97 CF3CHO(g) + 0.072 CF2CO(g) + 56 NHNH(g) + 1.8 HCN(g) + 3 CO(g) + 3e+06 H2(g) + 1.5e+06 N2(g) + 0.084 CH4(g) + 660 NH3(g) + 2.9 HF(g)", "route": "One closed route along that cycle's net flows, for one unit of Ir. Others run beside it, so its net reaction needn't be the balance.", "net": {"reaction": "Ir(hfac)(CO)2(g) + 5/4 N2H4(g) → Ir(s) + CF3CHO(g) + 2 HCN(g) + 3 CO(g) + 1/4 N2(g) + 3 HF(g)", "electronic energy, and free energy at 200, 300 and 400 °C with each gas at 1 bar, in eV": {"rev-vdW-DF2": [3.36, -2.54, -3.64, -4.73], "r²SCAN+rVV10": [3.97, -1.93, -3.03, -4.12], "optB88-vdW": [3.19, -2.71, -3.81, -4.9], "RPBE": [2.18, -3.72, -4.82, -5.91]}, "agreement": "The functionals agree on the sign at 300 °C, where they differ by up to 1.79 eV, or 47% of its mean size.", "by_other_methods": {"about": "Enthalpy at 298 K, partly from measurement. The gases and the solid's free atoms are in each method, in Gaussians, with rev-vdW-DF2's vibrations. The atoms condense by their elements' measured enthalpies of sublimation (CRC Handbook, 2000), and a compound forms from its elements in rev-vdW-DF2. It has no spin–orbit coupling, whose lowering of a heavy atom would put deposition further downhill. No rate or simulation uses it. Against the tabulated enthalpies of 12 reductions of gaseous halides and oxides by H₂, the mean absolute error was 0.46 eV (20% of the mean size) in ωB97M-V, 0.55 (23%) in ωB97M(2) and 0.35 (15%) in CCSD(T). So ωB97M-V missed our pass mark (0.5 eV and 15%). On the 26 reactions by which the slabs' methods were checked, the mean absolute error was 0.72 eV (21% of the mean size) in ωB97M-V, 0.85 (25%) in ωB97M(2) and 0.32 (9.4%) in CCSD(T). On the 3 that burn ligands, the mean absolute error was 1.68 eV (2.7% of the mean size) in ωB97M-V, 1.68 (2.7%) in ωB97M(2) and 0.32 (2.1%) in CCSD(T) (on the 1 that gave a value). No scored case had Rh or Ir.", "enthalpy_at_25_°C_eV": {"CCSD(T)": 1.09, "ωB97M-V": 1.44, "ωB97M(2)": 1.81}}}, "doses": [{"dose": "Ir(hfac)(CO)2", "sum": "Ir(hfac)(CO)2(g) → Ir(s) + CF3CHO(g) + 3 CO(g) + CF2* + CF*", "steps": [{"step": "Ir(hfac)(CO)2(g) → Ir(hfac)(CO)2*", "rev-vdW-DF2": [-4.2, 0.0, 3.6, 3.5, 3.5], "r²SCAN+rVV10": [-5.01, 0.0, 3.6, 3.5, 3.5], "optB88-vdW": [-4.12, 0.0, 3.6, 3.5, 3.5], "RPBE": [-1.64, 0.0, 3.6, 3.5, 3.5]}, {"step": "Ir(hfac)(CO)2* → Ir(CO)2* + hfac*", "rev-vdW-DF2": [-0.79, 0.31, 9.7, 10.3, 10.8], "r²SCAN+rVV10": [-0.79, 0.34, 9.4, 10.0, 10.5], "optB88-vdW": [-0.74, 0.26, 10.2, 10.8, 11.1], "RPBE": [-1.18, 0.08, 12.2, 12.4, 12.5], "bonds_at_the_saddle": "Ir–O 3.08 Å", "log10_prefactor": 13.0}, {"step": "hfac* → CHC(CF3)O* + CF3CO*", "rev-vdW-DF2": [-0.48, 0.61, 7.0, 8.1, 8.9], "r²SCAN+rVV10": [-0.49, 0.65, 6.6, 7.7, 8.6], "optB88-vdW": [-0.47, 0.59, 7.2, 8.3, 9.0], "RPBE": [-0.75, 0.59, 7.1, 8.2, 9.0], "bonds_at_the_saddle": "C–C 2.08 Å", "log10_prefactor": 13.4}, {"step": "CHC(CF3)O* → CF3CO* + CH*", "rev-vdW-DF2": [-0.52, 0.89, 4.3, 5.9, 7.0], "r²SCAN+rVV10": [-0.63, 0.89, 4.3, 5.8, 6.9], "optB88-vdW": [-0.47, 0.96, 3.5, 5.2, 6.4], "RPBE": [-0.51, 1.02, 2.9, 4.7, 5.9], "bonds_at_the_saddle": "C–C 1.81 Å", "log10_prefactor": 13.7}, {"step": "CF3CO* → CF2CO* + F*", "rev-vdW-DF2": [-0.2, 1.14, 1.5, 3.5, 5.0], "r²SCAN+rVV10": [-0.41, 1.23, 0.5, 2.8, 4.3], "optB88-vdW": [-0.12, 1.12, 1.7, 3.7, 5.2], "RPBE": [0.47, 1.28, 0.0, 2.3, 3.9], "bonds_at_the_saddle": "C–F 2.07 Å", "log10_prefactor": 13.6}, {"step": "CF2CO* → CF2* + CO*", "rev-vdW-DF2": [-1.67, 0.18, 13.0, 13.1, 13.1], "r²SCAN+rVV10": [-1.66, 0.35, 11.3, 11.9, 12.4], "optB88-vdW": [-1.76, 0.07, 13.0, 13.1, 13.1], "RPBE": [-2.33, 0.0, 13.0, 13.1, 13.1], "bonds_at_the_saddle": "C–C 1.80 Å", "log10_prefactor": 14.6}, {"step": "Ir(CO)2* → Ir(CO)* + CO*", "rev-vdW-DF2": [-0.34, 0.08, 12.1, 12.2, 12.3], "r²SCAN+rVV10": [-0.41, 0.05, 12.3, 12.4, 12.5], "optB88-vdW": [-0.35, 0.06, 12.2, 12.3, 12.4], "RPBE": [-0.48, 0.05, 12.4, 12.5, 12.5], "bonds_at_the_saddle": "Ir–C 2.37 Å", "log10_prefactor": 12.9}, {"step": "Ir(CO)* → Ir* + CO*", "rev-vdW-DF2": [-0.03, 0.45, 8.0, 8.8, 9.3], "r²SCAN+rVV10": [-0.07, 0.46, 7.9, 8.7, 9.3], "optB88-vdW": [-0.03, 0.46, 7.8, 8.6, 9.2], "RPBE": [-0.01, 0.52, 7.1, 8.1, 8.8], "bonds_at_the_saddle": "Ir–C 2.41 Å", "log10_prefactor": 12.7}, {"step": "CO* → CO(g)", "times": "3", "rev-vdW-DF2": [2.45, 2.45, -9.7, -5.3, -2.3], "r²SCAN+rVV10": [2.71, 2.71, -12.5, -7.6, -4.2], "optB88-vdW": [2.4, 2.4, -9.1, -4.8, -1.9], "RPBE": [2.14, 2.14, -6.4, -2.6, 0.1], "log10_prefactor": 16.2}, {"step": "CH* → C* + H*", "rev-vdW-DF2": [0.05, 0.94, 4.4, 6.0, 7.1], "r²SCAN+rVV10": [-0.08, 0.89, 4.9, 6.4, 7.4], "optB88-vdW": [0.09, 0.99, 3.9, 5.5, 6.7], "RPBE": [0.12, 0.99, 3.9, 5.5, 6.7], "bonds_at_the_saddle": "C–H 1.51 Å", "log10_prefactor": 14.2}, {"step": "CF3CO* + H* → CF3CHO*", "rev-vdW-DF2": [0.56, 0.82, 4.2, 5.7, 6.8], "r²SCAN+rVV10": [0.65, 0.85, 3.8, 5.4, 6.5], "optB88-vdW": [0.49, 0.82, 4.1, 5.6, 6.7], "RPBE": [0.64, 0.9, 3.2, 4.9, 6.1], "bonds_at_the_saddle": "C–H 1.44 Å", "log10_prefactor": 12.9}, {"step": "CF3CHO* → CF3CHO(g)", "rev-vdW-DF2": [1.89, 1.89, -1.5, 1.9, 4.2], "r²SCAN+rVV10": [2.22, 2.22, -5.0, -1.0, 1.7], "optB88-vdW": [1.92, 1.92, -1.7, 1.7, 4.0], "RPBE": [1.03, 1.03, 7.7, 9.5, 10.7], "log10_prefactor": 18.5}, {"step": "C* + F* → CF*", "rev-vdW-DF2": [0.16, 1.2, 0.4, 2.6, 4.1], "r²SCAN+rVV10": [0.34, 1.38, -1.5, 1.0, 2.8], "optB88-vdW": [0.21, 1.28, -0.4, 1.9, 3.6], "RPBE": [0.08, 1.3, -0.7, 1.7, 3.4], "bonds_at_the_saddle": "C–F 1.88 Å", "log10_prefactor": 13.1}, {"step": "Ir* → Ir(s)", "reaction_energy_eV": {"rev-vdW-DF2": -0.52, "r²SCAN+rVV10": -0.51, "optB88-vdW": -0.49, "RPBE": -0.47}}]}, {"dose": "N2H4", "sum": "5/4 N2H4(g) + CF2* + CF* → 2 HCN(g) + 1/4 N2(g) + 3 HF(g)", "steps": [{"step": "N2H4(g) → N2H4*", "times": "5/4", "rev-vdW-DF2": [-2.08, 0.0, 5.2, 5.1, 5.1], "r²SCAN+rVV10": [-2.34, 0.0, 5.2, 5.1, 5.1], "optB88-vdW": [-2.02, 0.0, 5.2, 5.1, 5.1], "RPBE": [-1.23, 0.0, 5.2, 5.1, 5.1]}, {"step": "N2H4* → NH2NH* + H*", "times": "1/4", "rev-vdW-DF2": [-0.53, 0.66, 7.7, 8.6, 9.3], "r²SCAN+rVV10": [-0.63, 0.7, 7.3, 8.3, 9.0], "optB88-vdW": [-0.48, 0.7, 7.3, 8.3, 9.0], "RPBE": [-0.38, 0.75, 6.7, 7.8, 8.6], "bonds_at_the_saddle": "N–H 1.50 Å", "log10_prefactor": 14.4}, {"step": "N2H4* → 2 NH2*", "rev-vdW-DF2": [-2.42, 0.19, 12.2, 12.4, 12.6], "r²SCAN+rVV10": [-2.56, 0.28, 11.3, 11.7, 12.0], "optB88-vdW": [-2.44, 0.16, 12.6, 12.8, 12.9], "RPBE": [-2.45, 0.14, 12.8, 12.9, 13.1], "bonds_at_the_saddle": "N–N 1.78 Å", "log10_prefactor": 14.1}, {"step": "CF2* → CF* + F*", "rev-vdW-DF2": [-0.61, 0.67, 5.7, 6.9, 7.7], "r²SCAN+rVV10": [-0.72, 0.68, 5.6, 6.8, 7.7], "optB88-vdW": [-0.59, 0.66, 5.8, 7.0, 7.8], "RPBE": [-0.51, 0.76, 4.8, 6.1, 7.1], "bonds_at_the_saddle": "C–F 1.78 Å", "log10_prefactor": 12.8}, {"step": "NH2NH* → NHNH* + H*", "times": "1/4", "rev-vdW-DF2": [-0.61, 0.73, 7.9, 8.9, 9.6], "r²SCAN+rVV10": [-0.63, 0.8, 7.1, 8.3, 9.1], "optB88-vdW": [-0.6, 0.77, 7.4, 8.5, 9.3], "RPBE": [-0.76, 0.7, 8.1, 9.1, 9.8], "bonds_at_the_saddle": "N–H 1.41 Å", "log10_prefactor": 15.3}, {"step": "NHNH* → NHN* + H*", "times": "1/4", "rev-vdW-DF2": [-0.1, 1.18, 2.5, 4.4, 5.7], "r²SCAN+rVV10": [-0.17, 1.19, 2.4, 4.3, 5.6], "optB88-vdW": [-0.09, 1.23, 2.0, 4.0, 5.4], "RPBE": [-0.13, 1.3, 1.2, 3.3, 4.8], "bonds_at_the_saddle": "N–H 1.37 Å", "log10_prefactor": 14.8}, {"step": "NHN* → N2* + H*", "times": "1/4", "rev-vdW-DF2": [-0.95, 0.82, 6.2, 7.4, 8.3], "r²SCAN+rVV10": [-1.09, 0.76, 6.8, 8.0, 8.8], "optB88-vdW": [-0.96, 0.89, 5.5, 6.9, 7.8], "RPBE": [-1.11, 0.96, 4.7, 6.2, 7.3], "bonds_at_the_saddle": "N–H 1.22 Å", "log10_prefactor": 14.7}, {"step": "CF* → C* + F*", "times": "2", "rev-vdW-DF2": [-0.16, 1.04, 2.5, 4.4, 5.7], "r²SCAN+rVV10": [-0.34, 1.03, 2.6, 4.5, 5.8], "optB88-vdW": [-0.21, 1.07, 2.2, 4.1, 5.5], "RPBE": [-0.08, 1.22, 0.6, 2.8, 4.3], "bonds_at_the_saddle": "C–F 1.88 Å", "log10_prefactor": 13.5}, {"step": "N2* → N2(g)", "times": "1/4", "rev-vdW-DF2": [0.99, 0.99, 5.4, 7.0, 8.2], "r²SCAN+rVV10": [1.13, 1.13, 3.8, 5.8, 7.1], "optB88-vdW": [0.95, 0.95, 5.7, 7.3, 8.5], "RPBE": [0.62, 0.62, 9.3, 10.2, 10.9], "log10_prefactor": 15.7}, {"step": "NH2* → NH* + H*", "times": "2", "rev-vdW-DF2": [0.11, 1.38, 0.6, 2.8, 4.4], "r²SCAN+rVV10": [0.07, 1.41, 0.3, 2.5, 4.1], "optB88-vdW": [0.14, 1.44, -0.1, 2.2, 3.9], "RPBE": [0.14, 1.51, -0.8, 1.6, 3.4], "bonds_at_the_saddle": "N–H 1.48 Å", "log10_prefactor": 14.9}, {"step": "NH* → H* + N*", "times": "2", "rev-vdW-DF2": [-0.14, 1.17, 2.2, 4.1, 5.4], "r²SCAN+rVV10": [-0.24, 1.15, 2.4, 4.2, 5.5], "optB88-vdW": [-0.11, 1.23, 1.5, 3.5, 4.9], "RPBE": [-0.13, 1.27, 1.0, 3.1, 4.6], "bonds_at_the_saddle": "N–H 1.41 Å", "log10_prefactor": 14.3}, {"step": "C* + N* → CN*", "times": "2", "rev-vdW-DF2": [0.1, 1.28, -0.5, 1.8, 3.5], "r²SCAN+rVV10": [0.18, 1.38, -1.7, 0.9, 2.7], "optB88-vdW": [0.16, 1.32, -1.0, 1.5, 3.2], "RPBE": [0.27, 1.41, -1.9, 0.7, 2.5], "bonds_at_the_saddle": "C–N 2.09 Å", "log10_prefactor": 13.1}, {"step": "CN* + H* → HCN*", "times": "2", "rev-vdW-DF2": [0.4, 0.92, 3.3, 5.0, 6.3], "r²SCAN+rVV10": [0.54, 0.98, 2.7, 4.5, 5.8], "optB88-vdW": [0.24, 0.92, 3.3, 5.0, 6.2], "RPBE": [0.12, 0.92, 3.3, 5.0, 6.2], "bonds_at_the_saddle": "C–H 1.49 Å", "log10_prefactor": 13.1}, {"step": "HCN* → HCN(g)", "times": "2", "rev-vdW-DF2": [2.01, 2.01, -4.5, -0.9, 1.6], "r²SCAN+rVV10": [2.27, 2.27, -7.3, -3.2, -0.4], "optB88-vdW": [1.92, 1.92, -3.6, -0.1, 2.3], "RPBE": [1.42, 1.42, 1.8, 4.3, 6.0], "log10_prefactor": 16.7}, {"step": "F* + H* → HF*", "times": "3", "rev-vdW-DF2": [0.85, 1.17, 1.5, 3.6, 5.1], "r²SCAN+rVV10": [1.05, 1.37, -0.6, 1.9, 3.6], "optB88-vdW": [0.84, 1.18, 1.4, 3.5, 5.0], "RPBE": [0.73, 1.1, 2.2, 4.2, 5.6], "bonds_at_the_saddle": "F–H 1.25 Å", "log10_prefactor": 13.9}, {"step": "HF* → HF(g)", "times": "3", "rev-vdW-DF2": [0.28, 0.28, 11.3, 11.7, 12.0], "r²SCAN+rVV10": [0.39, 0.39, 10.1, 10.7, 11.1], "optB88-vdW": [0.29, 0.29, 11.2, 11.6, 11.9], "RPBE": [0.02, 0.02, 13.0, 13.1, 13.1], "log10_prefactor": 14.2}]}]}, "competing_reactions": {"fastest_steps_of_each_reactant_and_ligand": {"Ir(hfac)(CO)2*": [{"step": "Ir(hfac)(CO)2* → Ir(hfac)(CO)* + CO*", "rev-vdW-DF2": [-0.77, 0.02, 12.7, 12.8, 12.8], "r²SCAN+rVV10": [-0.87, 0.01, 12.8, 12.8, 12.8], "optB88-vdW": [-0.74, 0.01, 12.8, 12.8, 12.8], "RPBE": [-0.8, 0.0, 12.9, 12.9, 12.9], "bonds_at_the_saddle": "Ir–C 2.30 Å", "log10_prefactor": 12.9}, {"step": "Ir(hfac)(CO)2* → Ir(CO)2* + hfac*", "values": "as above"}, {"step": "Ir(hfac)(CO)2* + H* → Ir(CO)2* + Hhfac*", "note": "Its top isn't a converged saddle, but is held where a learned potential's was.", "rev-vdW-DF2": [-0.38, 1.29, -0.1, 2.3, 3.9], "r²SCAN+rVV10": [-0.37, 1.4, -1.4, 1.2, 3.1], "optB88-vdW": [-0.34, 1.28, -0.1, 2.3, 4.0], "RPBE": [-0.63, 1.22, 0.6, 2.9, 4.5], "log10_prefactor": 13.6}, {"step": "Ir(hfac)(CO)2* → Ir(hfac)(CO)2(g)", "rev-vdW-DF2": [4.2, 4.2, -26.5, -18.7, -13.3], "r²SCAN+rVV10": [5.01, 5.01, -35.1, -25.8, -19.3], "optB88-vdW": [4.12, 4.12, -25.7, -18.0, -12.7], "RPBE": [1.64, 1.64, 0.7, 3.8, 5.9], "log10_prefactor": 18.2}], "N2H4*": [{"step": "N2H4* → 2 NH2*", "values": "as above"}, {"step": "N2H4* → NH2NH* + H*", "values": "as above"}, {"step": "hfac* + N2H4* → Hhfac* + NH2NH*", "rev-vdW-DF2": [-0.12, 0.56, 7.5, 8.4, 9.0], "r²SCAN+rVV10": [-0.22, 0.6, 7.1, 8.1, 8.7], "optB88-vdW": [-0.09, 0.52, 8.0, 8.8, 9.3], "RPBE": [0.16, 0.66, 6.5, 7.6, 8.3], "bonds_at_the_saddle": "N–H 1.25 Å, O–H 1.25 Å", "log10_prefactor": 13.4}, {"step": "N2H4* → N2H4(g)", "rev-vdW-DF2": [2.08, 2.08, -4.2, -0.5, 2.0], "r²SCAN+rVV10": [2.34, 2.34, -6.9, -2.8, 0.1], "optB88-vdW": [2.02, 2.02, -3.5, 0.1, 2.5], "RPBE": [1.23, 1.23, 4.9, 7.0, 8.4], "log10_prefactor": 17.8}], "CO*": [{"step": "CO* → CO(g)", "values": "as above"}, {"step": "CO* → C* + O*", "rev-vdW-DF2": [0.77, 2.07, -9.9, -6.1, -3.5], "r²SCAN+rVV10": [0.7, 2.1, -10.2, -6.4, -3.7], "optB88-vdW": [0.83, 2.17, -11.0, -7.0, -4.3], "RPBE": [1.08, 2.54, -14.8, -10.2, -7.0], "bonds_at_the_saddle": "C–O 1.97 Å", "log10_prefactor": 12.1}], "hfac*": [{"step": "hfac* + N2H4* → Hhfac* + NH2NH*", "values": "as above"}, {"step": "hfac* → CHC(CF3)O* + CF3CO*", "values": "as above"}, {"step": "hfac* → CF3C(O)CC(CF3)O* + H*", "rev-vdW-DF2": [-0.26, 0.77, 5.7, 7.0, 7.9], "r²SCAN+rVV10": [-0.3, 0.81, 5.4, 6.7, 7.7], "optB88-vdW": [-0.25, 0.8, 5.5, 6.8, 7.7], "RPBE": [-0.39, 0.68, 6.7, 7.8, 8.6], "bonds_at_the_saddle": "C–H 1.44 Å", "log10_prefactor": 13.8}]}, "the_precursor_alone": {"about": "One dose and purge of the precursor on the clean face at 400 °C, in rev-vdW-DF2's simulation.", "gases_given_off_less_taken_up_per_nm2": {"CO(g)": 12, "Ir(hfac)(CO)2(g)": -4.1, "CF3CHO(g)": 3.6, "HF(g)": 0.49, "CF2CO(g)": 0.21}, "left_on_each_nm2": {"CF*": 4.2, "CF2*": 4.2, "F*": 0.17}, "one_of_its_routes": "Ir(hfac)(CO)2(g) → Ir(s) + CF3CHO(g) + 3 CO(g) + CF2* + CF*", "steps": [{"step": "Ir(hfac)(CO)2(g) → Ir(hfac)(CO)2*", "values": "as above"}, {"step": "Ir(hfac)(CO)2* → Ir(hfac)(CO)* + CO*", "values": "as above"}, {"step": "Ir(hfac)(CO)* → Ir(CO)* + hfac*", "note": "Its lowest proposed path had no saddle. Any further barrier is the height of a pose on that path over the lowest one.", "rev-vdW-DF2": [-0.36, 0.26, 11.0, 11.6, 12.0], "r²SCAN+rVV10": [-0.33, 0.28, 10.8, 11.4, 11.9], "optB88-vdW": [-0.35, 0.17, 11.9, 12.4, 12.7], "RPBE": [-0.86, 0.0, 13.0, 13.1, 13.1], "log10_prefactor": 13.9}, {"step": "hfac* → CHC(CF3)O* + CF3CO*", "values": "as above"}, {"step": "CHC(CF3)O* → CF3CO* + CH*", "values": "as above"}, {"step": "CF3CO* → CF2CO* + F*", "values": "as above"}, {"step": "CF2CO* → CF2* + CO*", "values": "as above"}, {"step": "Ir(CO)* → Ir* + CO*", "values": "as above"}, {"step": "CO* → CO(g)", "times": "3", "values": "as above"}, {"step": "CH* → C* + H*", "values": "as above"}, {"step": "CF3CO* + H* → CF3CHO*", "values": "as above"}, {"step": "CF3CHO* → CF3CHO(g)", "values": "as above"}, {"step": "C* + F* → CF*", "values": "as above"}, {"step": "Ir* → Ir(s)", "values": "as above"}]}, "by_thermodynamics": {"about": "Each reactant's most favourable overall reaction by itself or with the film, whatever its rate, among the calculated solids and this network's gases, by rev-vdW-DF2's free energy at 300 °C.", "Ir(hfac)(CO)2": {"reaction": "Ir(hfac)(CO)2(g) → 5/6 IrF6(s) + 1/6 Ir(s) + 5 C(s) + 2 CO2(g) + HF(g)", "electronic energy, and free energy at 200, 300 and 400 °C with each gas at 1 bar, in eV": {"rev-vdW-DF2": [-0.59, -1.8, -2.03, -2.26], "r²SCAN+rVV10": [-0.62, -1.82, -2.05, -2.28], "optB88-vdW": [-0.9, -2.1, -2.33, -2.56], "RPBE": [0.02, -1.19, -1.42, -1.65]}, "agreement": "The functionals agree on the sign at 300 °C, where they differ by up to 0.91 eV, or 46% of its mean size."}, "N2H4": {"reaction": "N2H4(g) → 2 H2(g) + N2(g)", "electronic energy, and free energy at 200, 300 and 400 °C with each gas at 1 bar, in eV": {"rev-vdW-DF2": [-0.21, -1.88, -2.13, -2.38], "r²SCAN+rVV10": [-0.06, -1.73, -1.98, -2.23], "optB88-vdW": [-0.34, -2.0, -2.25, -2.51], "RPBE": [-0.4, -2.07, -2.32, -2.57]}, "agreement": "The functionals agree on the sign at 300 °C, where they differ by up to 0.34 eV, or 16% of its mean size."}}, "decomposition_in_the_gas": {"method": "Single points in Gaussian bases in our DFT code, on PBE0-D3(BJ) structures, for the single steps that a search with the learned potential OrbMol-v2 found likeliest. Saddles have transition-state theory's rates, and bonds that break without one a ceiling, from rejoining at every collision. The rates are for 10 Pa of the vapour in 100 Pa of N2, and are forward ones alone, so less is lost where the products rejoin. Surfaces, chains and routes of several steps aren't counted, and can be far faster. Against 5 measured rates of silanes' and aluminium alkyls' eliminations at high pressure, the rates were off by a mean factor of 18.1 in ωB97M-V, 19.8 in PBE0-D3(BJ) and 86.0 in r²SCAN-D4. As free-energy barriers, in ωB97M-V, 8 differences between them of over 0.2 eV (0.68 on average) were 29% off, and 100% had the right sign. So ωB97M-V missed our pass mark (tenfold, with differences under 50% off and 85% right in sign). No transition metal's rate was checked, nor the slowing at low pressure. These rates aren't in the simulation.", "Ir(hfac)(CO)2": {"fastest_at_400_°C": "Ir(hfac)(CO)2 → Ir(hfac)(CO) + CO", "log10 of a ceiling on the calculated channels' forward rate per second at 200, 300 and 400 °C": {"ωB97M-V": [-11.9, -6.6, -2.9], "PBE0-D3(BJ)": [-14.6, -9.0, -4.9], "r²SCAN-D4": [-12.3, -7.7, -4.5], "ωB97M(2)": [-13.8, -8.2, -4.3], "CCSD(T)": [-13.0, -7.5, -3.6]}}, "N2H4": {"fastest_at_400_°C": "N2H4 → 2 NH2", "doubts": ["The total lacks N2H4 → NHNH + H2, which has no rate but may be faster."], "log10 of a ceiling on the calculated channels' forward rate per second at 200, 300 and 400 °C": {"ωB97M-V": [-16.7, -11.6, -8.0], "PBE0-D3(BJ)": [-16.1, -11.1, -7.6], "r²SCAN-D4": [-13.5, -9.0, -5.9], "ωB97M(2)": [-16.8, -11.7, -8.1], "CCSD(T)": [-15.6, -10.7, -7.3]}}}}, "simulated_growth": {"about": "Simulated every 25 °C. Growth is the metal's atoms a nm² in the last cycle, and counts from 0.15. It's unlimited, as in chemical vapour deposition, if it's over 30 or if a dose of the precursor by itself still deposits over a quarter as much after 200 to 1,900 s of it, on the shared steps, which lack any traps or routes that this cycle's add. That deposit may then still be changing, by tenfold or more. What one reactant deposits otherwise is named at about that share, and etching is a net loss of the metal. Such rates assume an endless supply of gas. Self-limited growth needn't be saturated, since the cycle may clear the residues that stop a reactant by itself. A window is where growth is self-limited, the metal's share of the deposit is within 9 at.% of the film's, the precursor doesn't go on depositing with its residues, and no foreign solid is named. One is named only if it's favoured at the end of every dose (in unlimited growth, of the precursor's), among the elements and the incomplete set of compounds, nearly all binary, that were calculated. The face also has to hold over one atom a nm² of each of its foreign elements, even if only in whole ligands, so a solid may be favoured within a window too. Of several, the one that gains most for each of its atoms is named, though another may be more stable. Where the cycles swing, and no solid passes that test in all of them, one that passes it in over half of them is named. All four functionals put every checked deposition from a halide, a carbonyl or RuO4 too far uphill, by about half of its enthalpy's mean size, so a lack of growth, or etching, may be false even where they agree.", "doubt": "In the model all sites are alike, and each fragment and top has the best place that was found, so on this face every site can act as the step's edge, and the terraces have no paths of their own. As the precursor lands, a ligand already lets go of much of its hold on the metal, so its binding includes that, and its first barriers aren't those of the whole molecule. Whether a search finds such a form is partly chance, and can make similar precursors' binding differ by over 2 eV. The precursor's carbon has no sink in the model's main runs, so any that stays shuts the face, and limits the growth by assumption. A lack of deposition by the precursor alone, or a window's upper end, is therefore no sign that it's stable. In the other limit, if its carbon can also become graphite with no barrier, which may be too easy, the precursor alone still stops up to 650 °C in rev-vdW-DF2. Other residues, or fragments that don't reach bare C, can still shut the face, so that is no sign of stability either.", "rev-vdW-DF2": {"outcomes": {"50 to 150 °C": "no growth of Ir, with solid C favoured", "175 to 300 °C": "self-limited growth, with solid C favoured", "325 to 650 °C": "self-limited growth"}, "°C": [100, 150, 200, 250, 300, 350, 400], "Ir in a cycle": [0, 0.086, 0.55, 1.6, 2.3, 3.8, 4.1], "Ir from the precursor alone, with no sink for its carbon": [0, 0, 0, 0, 0, 0, 0], "Ir from the precursor alone, if its residues can form solids, and its carbon graphite, with no barrier": [0, 0, 0, 0, 0, 0, 0], "still_changing_in_the_last_cycle": "100 °C", "C left in broken ligands by its first dose": [8.4, 11, 11, 11, 12, 10, 8.4], "at_150_°C_where_the_cycles_give_no_growth": {"left_on_each_nm2": {"H*": 5.5, "CHC*": 2.3, "CC(CF3)O*": 1.9, "N*": 1.6}, "most_limiting_step": "None was confirmed. Making NHNH* → NHN* + H* ten times faster both ways raises the growth a few cycles later from 0.087 to 0.22, the most of 32 tried that pile up no residue, but that gain fades. Over the last 20 of 200 more cycles the mean growth is 0.15 with that haste, and 0.1 without. No other step was followed so long."}}, "r²SCAN+rVV10": {"outcomes": {"50 to 175 °C": "no growth of Ir, with solid C favoured", "200 to 350 °C": "self-limited growth, with solid C favoured", "375 to 650 °C": "self-limited growth"}, "°C": [100, 150, 200, 250, 300, 350, 400], "Ir in a cycle": [0.0057, 0.12, 0.26, 0.81, 2.5, 3.2, 3.7], "Ir from the precursor alone, with no sink for its carbon": [0, 0, 0.023, 0, 0, 0, 0], "Ir from the precursor alone, if its residues can form solids, and its carbon graphite, with no barrier": [0, 0, 0.015, 0, 0, 0, 0], "where_the_layer_swings_from_cycle_to_cycle_so_that_the_last_ones'_mean_is_given": "450 °C", "C left in broken ligands by its first dose": [8.4, 8.8, 12, 11, 12, 12, 10], "at_175_°C_where_the_cycles_give_no_growth": {"left_on_each_nm2": {"H*": 5.6, "CC(CF3)O*": 3.0, "N*": 1.9, "CHC*": 1.3}}}, "optB88-vdW": {"outcomes": {"50 to 125 °C": "no growth of Ir, with solid C favoured", "150 to 300 °C": "self-limited growth, with solid C favoured", "325 to 650 °C": "self-limited growth"}, "°C": [100, 150, 200, 250, 300, 350, 400], "Ir in a cycle": [0, 0.2, 0.82, 0.71, 2.6, 3.6, 3.7], "Ir from the precursor alone, with no sink for its carbon": [0, 0, 0, 0, 0, 0, 0], "Ir from the precursor alone, if its residues can form solids, and its carbon graphite, with no barrier": [0, 0, 0, 0, 0, 0, 0], "C left in broken ligands by its first dose": [8.4, 12, 11, 10, 10, 8.2, 8.3], "at_125_°C_where_the_cycles_give_no_growth": {"left_on_each_nm2": {"H*": 5.5, "CHC(CF3)O*": 4.5, "NHNH*": 2.6, "NH*": 0.79}, "most_limiting_step": "CHC(CF3)O* → CF3CO* + CH*, in the dose and purge of N2H4. Its barrier on the bare face is 0.96 eV. Made ten times faster both ways, it raises the growth a few cycles later from 0.00088 to 0.13, the most of 32 tried that pile up no residue. Over the last 20 of 200 more cycles the mean growth is 0.033 with that haste, and 0.00074 without."}}, "RPBE": {"outcomes": {"50 to 125 °C": "no growth of Ir, with solid C favoured", "150 to 200 °C": "self-limited growth, with solid C favoured", "225 to 650 °C": "self-limited growth"}, "°C": [100, 150, 200, 250, 300, 350, 400], "Ir in a cycle": [0, 0.27, 1.8, 3.2, 3.0, 2.8, 2.6], "Ir from the precursor alone, with no sink for its carbon": [0, 0.023, 0, 0, 0, 0, 0], "Ir from the precursor alone, if its residues can form solids, and its carbon graphite, with no barrier": [0, 0.011, 0, 0, 0, 0, 0], "still_changing_in_the_last_cycle": "75 °C", "C left in broken ligands by its first dose": [7.0, 11, 8.8, 10, 8.4, 6.4, 6.4], "at_125_°C_where_the_cycles_give_no_growth": {"left_on_each_nm2": {"H*": 5.5, "NHNH*": 4.7, "CHC(CF3)O*": 4.1, "CHC*": 0.3}, "most_limiting_step": "CHC(CF3)O* → CF3CO* + CH*, in the dose and purge of N2H4. Its barrier on the bare face is 1.02 eV. Made ten times faster both ways, it raises the growth a few cycles later from 0.056 to 0.28, the most of 24 tried that pile up no residue. Over the last 20 of 200 more cycles the mean growth is 0.16 with that haste, and 0.059 without."}}, "rev-vdW-DF2, if every adsorbate crowds every other": {"50 to 150 °C": "no growth of Ir, with solid C favoured", "175 to 350 °C": "self-limited growth, with solid C favoured", "375 to 650 °C": "self-limited growth"}}, "one_simulated_cycle": {"about": "Cycle 5 of rev-vdW-DF2's simulation at 375 °C, on each nm². Only the largest amounts are given.", "doses": [{"dose": "Ir(hfac)(CO)2", "gases_given_off_less_taken_up": {"CO(g)": 12, "Ir(hfac)(CO)2(g)": -4.0, "CF3CHO(g)": 3.9, "CF2CO(g)": 0.29, "N2(g)": 0.1, "HF(g)": 0.1, "HCN(g)": 0.015}, "left_after_its_purge": {"CF*": 5.9, "CF2*": 2.8, "N*": 0.95, "F*": 0.41}}, {"dose": "N2H4", "gases_given_off_less_taken_up": {"H2(g)": 12000000, "N2H4(g)": -6200000, "N2(g)": 6200000, "NH3(g)": 2700, "NHNH(g)": 230, "HF(g)": 12, "HCN(g)": 7.4}, "left_after_its_purge": {"N*": 1.1, "C*": 0.54, "C2*": 0.12}}]}, "simulated_window_up_to_400_°C": {"rev-vdW-DF2": "325 to 400 °C", "r²SCAN+rVV10": "375 to 400 °C", "optB88-vdW": "325 to 400 °C", "RPBE": "225 to 400 °C", "agreement": "All have one, and share 375 to 400 °C.", "rev-vdW-DF2, if every adsorbate crowds every other": "375 to 400 °C", "what the precursor's own deposition leaves of each window if its carbon can also become graphite with no barrier": {"rev-vdW-DF2": "325 to 400 °C", "r²SCAN+rVV10": "375 to 400 °C", "optB88-vdW": "325 to 400 °C", "RPBE": "225 to 400 °C"}, "caveat": "Within rev-vdW-DF2's window, a long dose of the precursor by itself favours solid C. It might go on decomposing on that solid, which the model can't show, so a real window may end far lower.", "solids_within_a_cycle": "At 375 °C rev-vdW-DF2 favours solid C after Ir(hfac)(CO)2, by 0.81 eV an atom. The model keeps such atoms on top, for another dose to remove, so a real film may be less pure, or that solid.", "self-limited growth, without the window's other conditions": {"rev-vdW-DF2": "175 to 400 °C", "r²SCAN+rVV10": "200 to 400 °C", "optB88-vdW": "150 to 400 °C", "RPBE": "150 to 400 °C"}}}